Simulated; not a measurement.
{"formula": "PdGaSn3", "space_group": "C2/m", "property": "plasma frequency and Fermi velocity", "method": {"name": "r²SCAN", "program": "The DFT code and BoltzTraP2 26.3.1", "known_error": "In our tests on 28 metals, its plasma frequencies missed the measured ones by 13% in the median and were mostly too high, most of all in the magnets Fe and FeSn, at 1.7 and 2.6 times the measured."}, "notes": ["BoltzTraP2 interpolated the bands from 14841 irreducible k-points. The sums over the Fermi surface are at 300 K, without spin–orbit coupling. The plasma frequency is Drude's, unscreened. All electrons are taken to have one mean free path λ, which isn't calculated. Correlations that make electrons heavier are left out.", "The remaining notes are on the crystal's structure and ground state.", "r²SCAN puts grey tin, the reference for Sn, about 0.1 eV per atom too far below white tin, the metal (against the real difference in Mehl et al., arXiv:2010.07168). So a metal's formation energy can be about 0.1 eV too high for each Sn atom, as our fit to measured intermetallics also finds, with a wide scatter. That changes its energy above the hull only where elemental Sn is a competing phase."], "structure": {"cell": {"a": 10.38, "b": 8.651, "c": 6.477, "beta": 127.15}, "sites": [["Pd", "4i", 0.2449, 0, 0.1186], ["Ga", "4i", 0.0546, 0, 0.2524], ["Sn", "4i", 0.4279, 0, 0.6702], ["Sn", "8j", 0.1972, 0.1947, 0.7242]], "relaxed_in": "r²SCAN", "starting_structure": "a calculated one from the Alexandria database"}, "values": {"plasma_frequency_eV": 4.45, "rms_fermi_velocity_1e5_m_per_s": 7.16, "resistivity_times_mean_free_path_1e-16_ohm_m2": 19.1, "lowest_plasma_frequency_eV": 3.6, "highest_plasma_frequency_eV": 5.34, "resistivity_times_mean_free_path_along_best_axis_1e-16_ohm_m2": 14.2, "resistivity_times_mean_free_path_along_worst_axis_1e-16_ohm_m2": 27.6}, "ground_state": {"method": "r²SCAN", "program": "dft", "energy_above_hull_meV_per_atom": 158, "magnetic_order": "none"}, "notes_on_the_results": {"notes": ["The plasma frequency is 5.34 eV at 9° from a, 4.22 along b and 3.60 at 9° from the normal to the ab plane, with a root mean square of 4.45. On their own k-mesh, these sums have 0.34 states per eV and atom at the Fermi level.", "The resistivity times λ is 14.2 × 10⁻¹⁶ Ω m² at 6° from a, 19.8 along b and 27.6 at 6° from the normal to the ab plane, with a harmonic mean of 19.1."]}, "run_times": {"this_property": ["r²SCAN single point with band energies, 21 runs (10 atoms, 6×6×6 k-mesh): from 13 s (bands at 93 k-points) to 66 s (bands at 1,855 k-points) on 16 vCPUs, summing to 13 min.", "BoltzTraP2, band interpolation and Boltzmann transport, 4 runs (10 atoms, 5 bands): from 10 s (93 irreducible k-points) to 24 s (1,910 irreducible k-points) on 4 vCPUs (AMD EPYC), summing to 59 s.", "BoltzTraP2, band interpolation and Boltzmann transport, 2 runs (10 atoms, 5 bands): 88 s (5,488 irreducible k-points) and 13 min (14,841 irreducible k-points) on 32 vCPUs.", "Together these used 12 vCPU-hours."]}}